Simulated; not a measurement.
{"material": "amorphous Ge₃₂Te₆₈", "family": "selector and phase-change alloys", "design": {"base": "Te", "second": "Ge", "second_percent": 32, "third": null, "third_percent": 0, "fourth": null, "fourth_percent": 0}, "nominal_atomic_percent": {"Ge": 32.0, "Te": 68.0}, "method": "One cell of this glass, which learned potentials quenched from the melt and DFT then relaxed. One cell's values scatter about the glass's. The melts were cooled under a load, which was chosen to bring six trial glasses near their measured densities. So fast a quench leaves more disorder than a real glass has, and the composition may really crystallise or unmix. VASP then calculated the cells in r²SCAN+rVV10 at one k-point, without spin. A cell counts as relaxed if no force is over 0.15 eV/Å. A learned potential proposes how the ions follow a strain or a field, and directions in which it slides are pinned. That can leave one cell's modulus a fifth too high. The moduli are Voigt's averages, an upper bound. Neighbours are counted within 0.4 Å of the sum of their covalent radii but not across four-membered rings, and their means are over the atoms. The mean bond length averages each kind of bond's median. The formation energy is from the elements' crystals and molecules, whose runs had their own cutoff and k-meshes, with no correction. The electrons' responses are plain r²SCAN's. The spectrum is of independent electrons on a finer mesh, with the empty bands raised by HSE06's shift. Tauc's line is fitted where α is 100,000 to 400,000 per cm. The index is at 1550 nm, from that spectrum alone. The index leaves out the defects' absorption, below the Tauc gap or under 0.25 eV in r²SCAN. A nearly gapless cell's index can be a fifth from the others'.", "check_against_measurements": {"summary": "Against measurements on chalcogenide films and glasses, this method's mean error, and its root-mean-square error in a change, were: density 3% low and 4% (32 cases, and 1 with no value); Young's modulus 14% low and 20% (32 cases); index 7% high and 11% (18 cases); dielectric constant κ 4% high and 24% (8 cases, and 2 with no value); Tauc gap 22% low and 29% (27 cases). Over amorphous materials of all sorts, they were 1% high and 2% for 50 bond lengths, and 1% high and 13% for 53 coordination numbers. Between like materials the Tauc gap did no better than predicting no change. There were too few cases to judge dielectric constant κ. No formation energy or thermal conductivity was compared.", "properties": {"density": {"bar": "met", "least_change_taken_as_resolved": "10%"}, "Young's modulus": {"bar": "missed, with an error in a change of 20%, against a bar of 13% and 44% for predicting no change", "least_change_taken_as_resolved": "22%"}, "refractive index": {"bar": "missed, with an error in a change of 11%, against a bar of 3.5% and 22% for predicting no change", "least_change_taken_as_resolved": "13%"}, "mean bond length": {"bar": "missed, with an error in a change of 2.7% among films, against a bar of 2% and 22% for predicting no change", "least_change_taken_as_resolved": "4%"}, "mean coordination number": {"bar": "missed, with an error in a change of 13% (15% among films), against a bar of 10% and 69% for predicting no change", "least_change_taken_as_resolved": "17%"}}, "failed": {"Tauc gap, between like materials": "an error in a change of 29%, against a bar of 9% and 24% for predicting no change"}}, "atoms_in_the_cell": {"Ge": 32, "Te": 68}, "density_g_per_cm3": 5.447, "youngs_modulus_gpa": 21.441, "mean_coordination": 2.7, "mean_bond_length_angstrom": 2.7, "formation_energy_ev_per_atom": 0.059, "refractive_index": 4.71, "tauc_gap_ev": 0.444, "bulk_modulus_gpa": 16.385, "shear_modulus_gpa": 8.363, "hse06_gap_between_levels_at_gamma_ev": 0.827, "failures": ["It gave no response to a field. The electrons didn't reach self-consistency."], "structure_from_the_learned_potential": {"cubic_cell_side_angstrom": 14.861, "positions_angstrom": {"Ge": [[1.605, 4.444, 5.406], [10.381, 3.349, 4.127], [2.953, 13.542, 11.071], [2.901, 14.101, 4.581], [1.14, 0.03, 1.813], [7.938, 4.431, 1.327], [13.838, 4.031, 13.777], [1.921, 10.993, 6.882], [2.178, 10.164, 2.864], [11.656, 6.04, 1.366], [2.188, 0.243, 8.07], [9.232, 13.249, 5.59], [7.977, 13.509, 10.1], [0.826, 2.126, 10.897], [5.386, 6.704, 2.511], [13.972, 5.612, 10.529], [0.018, 8.319, 8.144], [13.936, 2.932, 2.526], [0.241, 3.803, 7.375], [4.512, 6.654, 10.012], [8.51, 14.841, 3.216], [4.769, 2.634, 2.64], [3.251, 7.382, 5.94], [5.714, 10.514, 11.126], [11.499, 10.506, 8.023], [12.137, 7.996, 13.084], [4.843, 5.265, 14.442], [3.518, 8.336, 14.419], [8.814, 7.621, 9.415], [0.728, 0.668, 14.24], [3.093, 11.774, 14.014], [8.716, 8.817, 5.685]], "Te": [[10.791, 4.545, 14.245], [14.576, 10.011, 5.958], [6.669, 7.983, 11.13], [9.13, 10.346, 9.222], [7.495, 7.031, 7.123], [4.263, 10.676, 1.199], [14.133, 5.444, 1.841], [8.324, 11.164, 1.929], [5.265, 12.435, 9.444], [9.06, 3.636, 6.363], [9.663, 14.24, 13.983], [3.517, 1.165, 10.122], [6.76, 12.186, 4.005], [10.113, 1.465, 7.699], [12.947, 3.323, 11.163], [7.404, 13.936, 0.941], [12.613, 2.141, 4.7], [7.388, 4.718, 11.772], [6.541, 4.686, 3.67], [7.201, 11.759, 12.869], [4.013, 0.808, 6.307], [8.48, 8.542, 3.098], [5.941, 4.446, 9.442], [11.716, 12.961, 7.043], [11.38, 10.309, 12.132], [13.484, 10.206, 9.719], [11.71, 8.55, 0.754], [4.104, 14.061, 13.522], [7.42, 0.65, 11.921], [10.275, 6.389, 12.206], [11.789, 14.042, 2.682], [7.736, 11.115, 6.578], [9.01, 9.906, 13.822], [11.688, 12.657, 0.313], [12.638, 4.566, 6.939], [3.297, 9.012, 8.024], [0.377, 12.313, 2.333], [6.483, 1.365, 4.284], [9.465, 2.467, 11.547], [7.735, 0.034, 7.715], [0.838, 6.927, 5.03], [13.138, 1.609, 0.244], [3.997, 4.906, 6.412], [11.34, 11.736, 4.252], [3.742, 14.541, 2.139], [5.944, 2.863, 0.086], [6.563, 7.221, 0.182], [10.923, 13.466, 10.027], [1.506, 2.627, 3.445], [4.969, 8.546, 4.301], [3.256, 10.076, 11.999], [11.65, 0.467, 11.95], [0.451, 11.432, 14.032], [10.376, 5.893, 3.616], [1.729, 2.98, 13.482], [11.334, 8.79, 6.033], [14.656, 1.297, 7.963], [9.526, 2.237, 1.944], [1.415, 4.972, 9.41], [3.721, 11.697, 5.157], [12.523, 6.797, 8.676], [3.094, 5.92, 1.515], [1.101, 12.755, 8.642], [0.18, 14.298, 11.973], [0.902, 8.942, 0.446], [0.315, 13.755, 4.785], [3.356, 5.959, 12.383], [14.603, 7.161, 12.556]]}}, "structure_relaxed_by_dft": {"cubic_cell_side_angstrom": 14.968, "positions_angstrom": {"Ge": [[1.545, 4.388, 5.556], [10.422, 3.31, 4.12], [2.91, 13.675, 11.235], [2.958, 14.127, 4.581], [1.031, 14.965, 1.932], [8.097, 4.57, 1.488], [13.903, 4.114, 13.907], [2.028, 11.097, 7.009], [2.11, 10.226, 2.836], [11.605, 6.05, 1.386], [2.131, 0.15, 8.111], [9.973, 13.264, 5.555], [7.705, 13.859, 9.974], [0.807, 2.106, 11.045], [5.425, 6.779, 2.594], [14.046, 5.636, 10.684], [0.241, 8.207, 8.054], [13.964, 2.961, 2.608], [0.194, 3.691, 7.535], [4.647, 6.762, 10.031], [8.401, 14.808, 3.319], [4.768, 2.79, 2.518], [3.237, 7.444, 5.942], [5.787, 10.65, 11.241], [11.722, 10.44, 8.125], [12.218, 8.034, 13.199], [4.946, 5.368, 14.527], [3.543, 8.456, 14.602], [8.931, 7.64, 9.413], [0.773, 0.764, 14.448], [3.196, 11.935, 14.148], [8.876, 8.973, 5.718]], "Te": [[10.724, 4.53, 14.349], [14.928, 9.978, 5.919], [6.767, 8.179, 11.101], [9.321, 10.353, 9.209], [7.634, 7.152, 7.103], [4.295, 10.807, 1.26], [14.077, 5.508, 2.038], [8.362, 11.311, 1.796], [5.395, 12.483, 9.402], [9.148, 3.605, 6.384], [9.802, 14.323, 13.95], [3.424, 1.175, 10.173], [6.872, 12.246, 3.996], [10.046, 1.377, 7.788], [12.952, 3.367, 11.377], [7.477, 14.026, 0.91], [12.633, 2.035, 4.7], [7.433, 4.674, 11.776], [6.499, 4.699, 3.735], [7.399, 11.874, 12.886], [3.95, 0.867, 6.293], [8.545, 8.676, 3.153], [6.071, 4.587, 9.381], [12.026, 12.954, 7.411], [11.447, 10.359, 12.247], [13.676, 9.935, 9.809], [11.76, 8.561, 0.774], [4.23, 14.221, 13.569], [7.329, 0.616, 12.103], [10.309, 6.449, 12.318], [11.941, 14.156, 2.588], [8.101, 11.411, 6.521], [9.127, 10.008, 13.954], [11.872, 12.807, 0.186], [12.694, 4.479, 7.147], [3.344, 9.039, 8.101], [0.319, 12.338, 2.367], [6.335, 1.409, 4.252], [9.302, 2.487, 11.549], [7.456, 0.299, 7.708], [0.729, 6.876, 5.182], [13.239, 1.715, 0.288], [3.959, 4.952, 6.441], [11.675, 11.763, 4.092], [3.684, 14.661, 2.133], [6.146, 3.028, 0.04], [6.579, 7.37, 0.268], [10.582, 13.681, 9.905], [1.466, 2.65, 3.495], [4.967, 8.672, 4.342], [3.329, 10.223, 12.12], [11.626, 0.422, 11.891], [0.531, 11.631, 14.076], [10.255, 5.879, 3.614], [1.68, 3.081, 13.553], [11.507, 8.945, 5.955], [14.673, 1.189, 8.098], [9.455, 2.199, 1.976], [1.389, 4.758, 9.651], [3.913, 11.826, 5.373], [12.717, 6.826, 8.698], [3.159, 5.969, 1.464], [1.063, 12.746, 8.792], [0.236, 14.33, 12.272], [0.875, 9.108, 0.522], [0.381, 13.722, 4.866], [3.521, 6.097, 12.435], [14.72, 7.266, 12.666]]}}, "run_times": ["melt and quench on a learned NEP in LAMMPS, and an anneal on PET-MAD-S 1.6, 6 runs (100 atoms): 1,688 to 1,781 s each on 4 vCPUs (AMD EPYC).", "r²SCAN+rVV10 relaxation in VASP, 6 runs (100 atoms): 797 to 2,290 s each on 16 vCPUs (AMD EPYC, Intel Xeon).", "r²SCAN response to a field in VASP, with no result, 2 runs: 4,259 to 9,806 s each on 16 vCPUs (AMD EPYC, Intel Xeon).", "r²SCAN+rVV10 elastic constants in VASP, 6 runs (100 atoms): 822 to 1,827 s each on 16 vCPUs (AMD EPYC, Intel Xeon).", "HSE06 levels in VASP, 4 runs (100 atoms): 143 to 244 s each on 16 vCPUs (AMD EPYC, Intel Xeon).", "r²SCAN optical spectrum in VASP, 4 runs (100 atoms): 367 to 721 s each on 16 vCPUs (AMD EPYC, Intel Xeon).", "r²SCAN response to a field in VASP, 2 runs (100 atoms): 1,890 to 2,970 s each on 16 vCPUs (AMD EPYC, Intel Xeon).", "r²SCAN+rVV10 force constants in VASP, 2 runs (100 atoms): 653 to 911 s each on 16 vCPUs (AMD EPYC, Intel Xeon)."]}